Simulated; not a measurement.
{"title": "GeH₄(g) + Cl* → H* + GeH₃Cl(g), at a surface Si atom on Cl-covered Si(001)-2×1, strained by +1.5% in its plane", "sort": "exchange with a surface group", "process": "epitaxy on Si from the vapour, or its doping, pretreatment or contamination", "equation": "GeH₄(g) + Cl* → H* + GeH₃Cl(g)", "surface": "Cl-covered Si(001)-2×1, strained by +1.5% in its plane: rows of dimers, eight to a cell. Each dangling bond bears Cl. The site is a surface Si atom. In the equation, * marks a group on the surface.", "molecules": ["germane"], "series": [{"series": "exchange with a surface group, as the strain changes (reaction: GeH₄(g) + Cl* → H* + GeH₃Cl(g); crystal: Si; face: (001)-2×1; cover of the other sites: Cl; at a surface Si atom)", "what_changes": "the strain", "here": "strained by +1.5% in its plane"}, {"series": "exchange with a surface group, as the reaction changes (crystal: Si; face: (001)-2×1; cover of the other sites: Cl; strain: strained by +1.5% in its plane; at a surface Si atom)", "what_changes": "the reaction", "here": "GeH₄(g) + Cl* → H* + GeH₃Cl(g)"}], "method": {"slab": "The slab has 7 atomic layers, and was built, before its strain, at the bulk's r²SCAN+rVV10 lattice constants. Its lowest two layers are held, as is the underside's ending of H. The top's reconstruction and cover were chosen, and weren't tested against others. For this record DFT relaxed all but the 64 held atoms of the slab's 160 (Si₁₁₂H₃₂Cl₁₆), in a periodic cell of 15.61 by 15.61 Å at 90° (2.44 nm²) that is 27.5 Å high.", "dft": "Plane-wave PAW DFT in our DFT code, with a cutoff of 510 eV (around which the plane waves fade out), the single k-point (0.25, 0.25), Gaussian smearing of 0.02 eV and a dipole correction. Each gas is one molecule in a box, at the same cutoff. Structures were converged on r²SCAN+rVV10's own forces, to 0.03 eV/Å unless a doubt says otherwise, by our optimiser, in which a learned potential only chooses the next point. Each energy is then a single point with a search for lower electronic states, magnetic ones included. The values in HSE06-D3(BJ), rev-vdW-DF2, RPBE and ωB97M-V are such single points on r²SCAN+rVV10's structures, and not those methods' own minima or saddles. RPBE has no dispersion term, so can put a state that dispersion binds, as it does a large adsorbed molecule, far too high.", "search": "Paths were searched with the potential PET-MAD (PET-MAD-S 1.6, learned from r²SCAN without spin), with D3(BJ) added. From 1 choice of reacting atoms it relaxed 111 poses with the bonds half made, tried to climb from 17 of them to saddles, and drove the bonds from 10 other starts, and found 19 paths, repeats included. 3 of the lowest paths were then tried in DFT. The record gives one that runs downhill from the gas if there is one, and otherwise the lowest, preferring those without side reactions. Each saddle has a negative curvature in DFT, and was followed down on both sides. A lower path, or another reaction altogether, may exist. Any barrier between the gas and the path's start wasn't searched for in DFT.", "clusters": "A value “on a cluster” is the slab's in ωB97M-V, plus the named method's less ωB97M-V's on H13ClGeSi4, which is cut from each structure around the reacting atoms, with H on its 9 cut bonds. A gas is its own cluster. Those runs are our DFT code's, all-electron and scalar-relativistic, with the functionals in x2c-TZVPPall with added diffuse functions, and with no counterpoise correction. CCSD(T) is on restricted Hartree–Fock orbitals, with a frozen core and frozen natural orbitals, in x2c-TZVPPall, and MP2 adds the step to x2c-QZVPPall with diffuse functions, without extrapolating. Whatever the cluster leaves out, such as most of a molecule's binding by dispersion, stays the hybrid's. As a test of the cut, the change from r²SCAN+rVV10 to ωB97M-V in the barrier differs by 0.12 eV between cluster and slab, or 7% of that value.", "zero_point_terms": "They are harmonic, from the vibrations of 10 atoms at and around the reacting bonds, with all the others held. Each is for r²SCAN+rVV10's own states, and needn't suit a method whose value is between others.", "warnings": "The optimiser's points go through the program's interface for dynamics, which can warn of a trajectory's energy whenever the search jumps to an unrelated structure. A real change of electronic state at a given structure shows against its single point, and is then listed as a doubt."}, "known_errors": ["This sort of step hasn't been checked against measurements. Where 17 of our saddles' energies from the gas were set against experiments, mostly for small molecules on silicon and metals, r²SCAN+rVV10 was off by 0.38 eV on average (70% of their mean size), and too low in 16. On the same structures the error was 0.30 eV (55%) in rev-vdW-DF2, 0.28 eV (51%) in RPBE.", "In 94 random steps of this kind, a second search with two to four times the tries found a path more than 0.1 eV lower, or one with no barrier, in 6, where barriers averaged 1.0 eV. Six slower ones hadn't ended, and neither search can find a mechanism that wasn't among its routes.", "On our structures, mostly of non-metals, VASP's single points repeated 133 of r²SCAN+rVV10's barriers to 0.008 eV on average (1% of their mean size), and 159 reaction energies to 0.012 eV (1%). A finer k-mesh moved such values by under 0.01 eV on average (under 1%), and by 0.17 eV at most.", "Energies are electronic ones, extrapolated to no smearing, with no zero-point, thermal or entropy terms and no spin–orbit coupling. They hold for this slab and coverage, and the slab's size wasn't varied for this case."], "reacting_bonds": {"site_and_mechanism": "the two bonds swap partners", "bonds_to_form": ["H162–Si11", "Ge161–Cl159"], "bonds_to_break": ["H162–Ge161", "Si11–Cl159"]}, "outcome": "One saddle was found on the path.", "values": [{"quantity": "barrier", "definition": "The energy of the saddle less that of the path's start.", "eV": {"r²SCAN+rVV10": 1.59, "CCSD(T) on a cluster": 1.72, "HSE06-D3(BJ)": 1.54, "rev-vdW-DF2": 1.46, "RPBE": 2.04, "ωB97M-V": 1.62}, "agreement": "The slab's 4 methods with dispersion span 0.16 eV, or 10% of r²SCAN+rVV10's value.", "zero_point_term_to_add_eV": {"r²SCAN+rVV10": -0.01}}, {"quantity": "saddle's energy from the gas", "definition": "The energy of the saddle less that of the reactants apart. It's negative where the saddle lies below the gas's level.", "eV": {"r²SCAN+rVV10": 1.46, "CCSD(T) on a cluster": 1.57, "HSE06-D3(BJ)": 1.35, "rev-vdW-DF2": 1.34, "RPBE": 2.13, "ωB97M-V": 1.46}, "agreement": "The slab's 4 methods with dispersion agree on the sign, and span 0.12 eV, or 8% of r²SCAN+rVV10's value. RPBE, without dispersion, has the same sign as r²SCAN+rVV10.", "zero_point_term_to_add_eV": {"r²SCAN+rVV10": 0.02}}, {"quantity": "reverse barrier", "definition": "The energy of the saddle less that of the path's end.", "eV": {"r²SCAN+rVV10": 1.28, "CCSD(T) on a cluster": 1.54, "HSE06-D3(BJ)": 1.26, "rev-vdW-DF2": 1.15, "RPBE": 1.2, "ωB97M-V": 1.46}, "agreement": "The slab's 4 methods with dispersion span 0.31 eV, or 24% of r²SCAN+rVV10's value.", "zero_point_term_to_add_eV": {"r²SCAN+rVV10": -0.04}}, {"quantity": "largest rise", "definition": "Each method's own largest rise from one state to a later one, between the reactants and the products, among the states that it calculated. In r²SCAN+rVV10 it's from the path's start to the saddle.", "eV": {"r²SCAN+rVV10": 1.59, "CCSD(T) on a cluster": 1.72, "HSE06-D3(BJ)": 1.54, "rev-vdW-DF2": 1.46, "RPBE": 2.13, "ωB97M-V": 1.62}, "agreement": "The slab's 4 methods with dispersion span 0.16 eV, or 10% of r²SCAN+rVV10's value.", "zero_point_term_to_add_eV": {"r²SCAN+rVV10": -0.01}}, {"quantity": "adsorption energy", "definition": "The energy of the path's start less that of the reactants apart. It's negative where the gas binds, before it reacts. Only places near the reacting sites were searched.", "eV": {"r²SCAN+rVV10": -0.13, "CCSD(T) on a cluster": -0.16, "HSE06-D3(BJ)": -0.18, "rev-vdW-DF2": -0.13, "RPBE": 0.09, "ωB97M-V": -0.16}, "agreement": "The slab's 4 methods with dispersion agree on the sign, and span 0.05 eV, or 38% of r²SCAN+rVV10's value. RPBE, without dispersion, has the opposite sign to r²SCAN+rVV10.", "zero_point_term_to_add_eV": {"r²SCAN+rVV10": 0.02}}, {"quantity": "reaction energy", "definition": "The energy of the products apart less that of the reactants apart. It's negative where the step releases energy. The surface after was relaxed from this path's end, and may not be in its lowest form.", "eV": {"r²SCAN+rVV10": 0.26, "CCSD(T) on a cluster": 0.25, "HSE06-D3(BJ)": 0.28, "rev-vdW-DF2": 0.26, "RPBE": 0.06, "ωB97M-V": 0.25}, "agreement": "The slab's 4 methods with dispersion agree on the sign, and span 0.03 eV, or 12% of r²SCAN+rVV10's value. RPBE, without dispersion, has the same sign as r²SCAN+rVV10.", "zero_point_term_to_add_eV": {"r²SCAN+rVV10": 0.03}}, {"quantity": "reaction energy before anything leaves", "definition": "The energy of the path's end less that of the reactants apart.", "eV": {"r²SCAN+rVV10": 0.17, "CCSD(T) on a cluster": 0.02, "HSE06-D3(BJ)": 0.1, "rev-vdW-DF2": 0.19, "RPBE": 0.93, "ωB97M-V": 0.0}, "agreement": "The slab's 4 methods with dispersion span 0.19 eV, or 112% of r²SCAN+rVV10's value. RPBE, without dispersion, has the same sign as r²SCAN+rVV10.", "zero_point_term_to_add_eV": {"r²SCAN+rVV10": 0.06}}, {"quantity": "desorption energy of what leaves", "definition": "The energy of the products apart less that of the path's end. It includes the surface's relaxation afterwards, and no barrier to it was searched for.", "eV": {"r²SCAN+rVV10": 0.09, "CCSD(T) on a cluster": 0.23, "HSE06-D3(BJ)": 0.19, "rev-vdW-DF2": 0.07, "RPBE": -0.87, "ωB97M-V": 0.25}, "agreement": "The slab's 4 methods with dispersion agree on the sign, and span 0.18 eV. RPBE, without dispersion, has the opposite sign to r²SCAN+rVV10.", "zero_point_term_to_add_eV": {"r²SCAN+rVV10": -0.03}}], "rate_constants": {"about": "log₁₀ of rates in s⁻¹ over one saddle at one site, by harmonic transition-state theory. Each takes its method's energies, and r²SCAN+rVV10's quantum vibrations of the atoms that the zero-point terms cover, with those under 50 cm⁻¹ raised to that. The spread is that of the methods with dispersion. It isn't the whole error, since tunnelling, other paths, anharmonic motion and the other atoms' entropy are left out. None is given where a barrier is too low for the theory, or from a molecule that the method binds by under 3kT. They haven't been checked against measurements, and aren't rates of growth or etching.", "tables": [{"of": "From the gas over the saddle. It's for a free site and an ideal gas at 1 Torr, and holds while adsorbed molecules mostly desorb again. None is given where they would mostly fill the site.", "rates": [{"celsius": 400, "log10_per_second": {"r²SCAN+rVV10": -8.4, "CCSD(T) on a cluster": -9.2, "HSE06-D3(BJ)": -7.6, "rev-vdW-DF2": -7.5, "RPBE": -13.4, "ωB97M-V": -8.4}, "spread_in_decades": 1.7}, {"celsius": 600, "log10_per_second": {"r²SCAN+rVV10": -5.7, "CCSD(T) on a cluster": -6.3, "HSE06-D3(BJ)": -5.1, "rev-vdW-DF2": -5.0, "RPBE": -9.6, "ωB97M-V": -5.7}, "spread_in_decades": 1.3}, {"celsius": 800, "log10_per_second": {"r²SCAN+rVV10": -3.9, "CCSD(T) on a cluster": -4.5, "HSE06-D3(BJ)": -3.5, "rev-vdW-DF2": -3.4, "RPBE": -7.1, "ωB97M-V": -4.0}, "spread_in_decades": 1.1}, {"celsius": 1000, "log10_per_second": {"r²SCAN+rVV10": -2.7, "CCSD(T) on a cluster": -3.2, "HSE06-D3(BJ)": -2.3, "rev-vdW-DF2": -2.3, "RPBE": -5.4, "ωB97M-V": -2.8}, "spread_in_decades": 0.9}]}, {"of": "Backwards from the path's end over the saddle. The molecule can desorb instead, so this doesn't rank gases by how readily they react.", "rates": [{"celsius": 400, "log10_per_second": {"r²SCAN+rVV10": null, "CCSD(T) on a cluster": 1.6, "HSE06-D3(BJ)": null, "rev-vdW-DF2": null, "RPBE": null, "ωB97M-V": 2.1}}]}]}, "states": {"about": "All of these are r²SCAN+rVV10's, unless a key names another method. An atom's number is its place in the cell, and a bonded neighbour is any atom within about 1.3 times the sum of the covalent radii, which at a saddle can be a mere contact. Energies count from the surface before the step, with any arriving gas far away. An imaginary wavenumber is from DFT's curvature along a direction that the optimiser's model gave, so its size is a lower limit. Stiff vibrations are the harmonic ones above 1300 cm⁻¹, of the atoms around the reacting bonds alone. Bader's charges are left out where their basins were doubtful, and on a slab with covalent bonds between like atoms, where their signs can mislead. Löwdin's are on another scale, and are too positive by the electrons that their orbitals miss, as their mean shows. A slab's gap and edges are those of the whole thin slab at its k-points, surface states and underside included, so they aren't the material's own. Those points omit Γ, so they can overstate even the slab's gap, and serve only to compare states. Where a molecule has no bound empty level, its LUMO is a state of its box. The dipole is the whole cell's, and is positive where its positive end is on top.", "in_order": [{"state": "the surface before the step", "is": "a minimum", "lengths_Å": {"Si11–Cl159": 2.06}, "bonded_neighbours_Å": {"Si11": "Cl159 2.06, Si23 2.37, Si27 2.37, Si12 2.43", "Cl159": "Si11 2.06"}, "loewdin_charges_e": {"Si11": 0.37, "Cl159": -0.2, "mean of all atoms": 0.04}, "gap_eV": {"r²SCAN+rVV10": 1.68, "HSE06-D3(BJ)": 2.14}, "band_edges_from_the_vacuum_eV": {"r²SCAN+rVV10": {"highest_filled": -6.4, "lowest_empty": -4.72}, "HSE06-D3(BJ)": {"highest_filled": -6.73, "lowest_empty": -4.59}}, "dipole_e_Å": -1.24}, {"state": "the arriving gas", "is": "a molecule of GeH₄", "lengths_Å": {"H162–Ge161": 1.52}, "stiff_vibrations_per_cm": [2165, 2175, 2176, 2176], "bonded_neighbours_Å": {"Ge161": "H162 1.52, H165 1.52, H164 1.52, H163 1.52", "H162": "Ge161 1.52"}, "loewdin_charges_e": {"Ge161": 0.39, "H162": -0.04, "mean of all atoms": 0.04}, "homo_lumo_gap_eV": {"r²SCAN+rVV10": 8.5, "HSE06-D3(BJ)": 8.66}}, {"state": "the path's start", "is": "a minimum", "energy_eV": -0.13, "lengths_Å": {"H162–Si11": 4.66, "Ge161–Cl159": 3.72, "H162–Ge161": 1.52, "Si11–Cl159": 2.06}, "stiff_vibrations_per_cm": [2155, 2165, 2167, 2184], "bonded_neighbours_Å": {"Si11": "Cl159 2.06, Si23 2.37, Si27 2.37, Si12 2.43", "Cl159": "Si11 2.06", "Ge161": "H162 1.52, H165 1.52, H164 1.52, H163 1.52", "H162": "Ge161 1.52"}, "loewdin_charges_e": {"Si11": 0.37, "Cl159": -0.19, "Ge161": 0.37, "H162": -0.05, "mean of all atoms": 0.04}, "gap_eV": {"r²SCAN+rVV10": 1.67, "HSE06-D3(BJ)": 2.14}, "dipole_e_Å": -1.27}, {"state": "the saddle", "is": "a saddle", "energy_eV": 1.46, "lengths_Å": {"H162–Si11": 1.58, "Ge161–Cl159": 2.62, "H162–Ge161": 1.84, "Si11–Cl159": 2.49}, "angles_deg": {"Ge161–H162–Si11": 139, "Cl159–Si11–H162": 75, "H162–Ge161–Cl159": 68, "Si11–Cl159–Ge161": 78}, "imaginary_wavenumber_per_cm": 289, "stiff_vibrations_per_cm": [1715, 2121, 2178, 2222], "bonded_neighbours_Å": {"Si11": "H162 1.58, Si27 2.36, Si23 2.36, Si12 2.46, Cl159 2.49", "Cl159": "Si11 2.49, Ge161 2.62", "Ge161": "H165 1.51, H164 1.52, H163 1.53, H162 1.84, Cl159 2.62", "H162": "Si11 1.58, Ge161 1.84"}, "loewdin_charges_e": {"Si11": 0.32, "Cl159": -0.36, "Ge161": 0.62, "H162": -0.1, "mean of all atoms": 0.04}, "gap_eV": {"r²SCAN+rVV10": 1.63, "HSE06-D3(BJ)": 2.1}, "dipole_e_Å": -0.82}, {"state": "the path's end", "is": "a minimum", "energy_eV": 0.17, "lengths_Å": {"H162–Si11": 1.49, "Ge161–Cl159": 2.18, "H162–Ge161": 3.05, "Si11–Cl159": 3.43}, "stiff_vibrations_per_cm": [2176, 2195, 2200, 2203], "bonded_neighbours_Å": {"Si11": "H162 1.49, Si23 2.37, Si27 2.37, Si12 2.40", "Cl159": "Ge161 2.18", "Ge161": "H164 1.52, H165 1.52, H163 1.52, Cl159 2.18", "H162": "Si11 1.49"}, "loewdin_charges_e": {"Si11": 0.17, "Cl159": -0.27, "Ge161": 0.61, "H162": -0.05, "mean of all atoms": 0.04}, "gap_eV": {"r²SCAN+rVV10": 1.69, "HSE06-D3(BJ)": 2.15}, "dipole_e_Å": -0.8}, {"state": "the surface after the step", "is": "a minimum", "lengths_Å": {"H162–Si11": 1.49}, "stiff_vibrations_per_cm": [2186], "bonded_neighbours_Å": {"Si11": "H162 1.49, Si23 2.37, Si27 2.37, Si12 2.42", "H162": "Si11 1.49"}, "loewdin_charges_e": {"Si11": 0.15, "H162": -0.02, "mean of all atoms": 0.04}, "gap_eV": {"r²SCAN+rVV10": 1.68, "HSE06-D3(BJ)": 2.15}, "band_edges_from_the_vacuum_eV": {"r²SCAN+rVV10": {"highest_filled": -6.36, "lowest_empty": -4.68}, "HSE06-D3(BJ)": {"highest_filled": -6.7, "lowest_empty": -4.55}}, "dipole_e_Å": -1.19}, {"state": "the leaving gas", "is": "a molecule of GeH₃Cl", "lengths_Å": {"Ge161–Cl159": 2.15}, "stiff_vibrations_per_cm": [2167, 2183, 2183], "bonded_neighbours_Å": {"Cl159": "Ge161 2.15", "Ge161": "H164 1.52, H165 1.52, H163 1.52, Cl159 2.15"}, "loewdin_charges_e": {"Cl159": -0.29, "Ge161": 0.65, "mean of all atoms": 0.05}, "homo_lumo_gap_eV": {"r²SCAN+rVV10": 6.65, "HSE06-D3(BJ)": 7.32}}]}, "structures": {"about": "Positions in Å of the reacting groups and the atoms that hold them, with the vacuum along +z. The slab is periodic in its plane, so two bonded atoms may be printed a cell apart. The minima and saddles are r²SCAN+rVV10's.", "the path's start": "Si11 8.54 7.80 14.87; Si12 10.97 7.80 14.88; Si23 7.91 5.85 13.68; Si27 7.91 9.75 13.68; Cl159 7.83 7.80 16.81; Ge161 9.20 9.31 19.92; H162 9.98 9.92 18.76; H163 9.69 9.88 21.24; H164 7.72 9.64 19.75; H165 9.39 7.80 19.92", "the saddle": "Si11 8.49 7.82 14.85; Si12 10.95 7.80 14.82; Si23 7.93 5.85 13.67; Si27 7.93 9.76 13.64; Cl159 6.17 7.77 15.75; Ge161 7.59 8.12 17.92; H162 8.65 7.98 16.42; H163 8.84 8.88 18.38; H164 6.35 8.90 18.30; H165 7.60 6.65 18.24", "the path's end": "Si11 8.61 7.78 14.89; Si12 11.01 7.79 14.84; Si23 7.92 5.86 13.68; Si27 7.93 9.75 13.75; Cl159 5.92 9.42 16.26; Ge161 6.25 8.84 18.34; H162 8.25 7.70 16.33; H163 7.61 9.42 18.70; H164 5.10 9.47 19.10; H165 6.23 7.33 18.35"}, "run_times": ["relaxations with the learned potential PET-MAD and D3(BJ) (160 atoms): 28 s on 8 vCPUs (Intel Xeon).", "search for the step's paths with the learned potential PET-MAD and D3(BJ) (165 atoms): 3,486 s on 16 vCPUs (AMD EPYC).", "r²SCAN+rVV10 relaxation in our DFT code, with the learned potential PET-MAD choosing the steps, 3 runs (160 to 165 atoms): 78 to 192 s each on 16 vCPUs (AMD EPYC, Intel Xeon).", "r²SCAN+rVV10 single point in our DFT code, with a search for lower electronic states, 6 runs (160 to 165 atoms): 146 to 289 s each on 16 vCPUs (AMD EPYC, Intel Xeon).", "r²SCAN+rVV10 relaxation of a molecule in our DFT code, with the learned potential PET-MAD choosing the steps, 2 runs (5 atoms): 17 to 18 s each on 8 vCPUs (AMD EPYC).", "r²SCAN+rVV10 single point of a molecule in our DFT code, with a search for lower electronic states, 2 runs (5 atoms): 19 s each on 8 vCPUs (AMD EPYC).", "r²SCAN+rVV10 search for saddles and their ends in our DFT code, with the learned potential PET-MAD choosing the steps (165 atoms): 1,197 s on 16 vCPUs (Intel Xeon).", "rev-vdW-DF2 single point of a molecule in our DFT code, with a search for lower electronic states, 2 runs (5 atoms): 11 to 12 s each on 8 vCPUs (AMD EPYC).", "RPBE single point of a molecule in our DFT code, with a search for lower electronic states, 2 runs (5 atoms): 6 to 17 s each on 8 vCPUs (AMD EPYC, Intel Xeon).", "HSE06-D3(BJ) single point of a molecule in our DFT code, with a search for lower electronic states, 2 runs (5 atoms): 15 to 16 s each on 8 vCPUs (AMD EPYC).", "ωB97M-V single point of a molecule in our DFT code, with a search for lower electronic states, 2 runs (5 atoms): 36 to 38 s each on 8 vCPUs (AMD EPYC).", "rev-vdW-DF2 single point in our DFT code, with a search for lower electronic states (160 atoms): 112 s on 16 vCPUs (AMD EPYC).", "RPBE single point in our DFT code, with a search for lower electronic states (160 atoms): 99 s on 16 vCPUs (AMD EPYC).", "HSE06-D3(BJ) single point in our DFT code, with a search for lower electronic states (160 atoms): 20 s on one H200.", "ωB97M-V single point in our DFT code, with a search for lower electronic states (160 atoms): 75 s on one H200.", "rev-vdW-DF2 single points on 4 structures in our DFT code, with a search for lower electronic states (165 atoms): 589 s on 16 vCPUs (AMD EPYC).", "RPBE single points on 4 structures in our DFT code, with a search for lower electronic states (165 atoms): 234 s on 16 vCPUs (AMD EPYC).", "HSE06-D3(BJ) single points on 4 structures in our DFT code, with a search for lower electronic states (165 atoms): 90 s on one H200.", "ωB97M-V single points on 4 structures in our DFT code, with a search for lower electronic states (165 atoms): 294 s on one H200.", "r²SCAN+rVV10 force constants by finite differences in our DFT code, 5 runs (160 to 165 atoms): 537 to 1,225 s each on 16 vCPUs (AMD EPYC).", "r²SCAN+rVV10 force constants by finite differences in our DFT code, 2 runs (5 atoms): 53 to 82 s each on 8 vCPUs (AMD EPYC).", "single points of a molecule or a capped cluster in HSE06-D3(BJ), ωB97M-V, r²SCAN+rVV10, in a triple-zeta basis, in our DFT code, 7 runs (5 to 19 atoms): 3 to 12 s each on 8 vCPUs (AMD EPYC).", "CCSD(T) of a molecule or a capped cluster in a triple-zeta basis, with MP2 in a quadruple-zeta one, in our DFT code, 4 runs (5 to 14 atoms): 5 to 38 s each on 8 vCPUs (AMD EPYC).", "CCSD(T) of a molecule or a capped cluster in a triple-zeta basis, with MP2 in a quadruple-zeta one, in our DFT code, 3 runs (19 atoms): 62 to 90 s each on 16 vCPUs (AMD EPYC)."]}